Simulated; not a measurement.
{"formula": "Cu2Au3Ga2", "space_group": "C2/m", "property": "Bader charges", "method": {"name": "r²SCAN, with Bader's analysis of the density", "program": "our DFT code", "known_error": "In our tests on over 100 crystals, our DFT code's and VASP's mean charges of an element differed by 0.01 e in the median, and by about 0.3 e at most, in perchlorates, where our DFT code's match a calculation with all the electrons."}, "notes": ["A Bader charge is not an oxidation state: in a salt it's usually smaller, and in an alloy it also counts how the atoms share the space.", "Our own script averages the atoms' charges, and gives any maximum of the density on a bond between two like atoms of a non-metal or metalloid to those atoms.", "Electrons between the atoms, as in an electride, count as an atom's unless the density has a maximum there.", "The values leave out spin–orbit coupling."], "values": {"mean_charges_e": {"Cu": 0.11, "Au": -0.41, "Ga": 0.51}, "mean_basin_volumes_Å3": {"Cu": 12.1, "Au": 19.3, "Ga": 13.2}}, "structure": {"cell": {"a": 11.216, "b": 3.205, "c": 6.355, "beta": 108.37}, "sites": [["Cu", "4i", 0.4264, 0, 0.2863], ["Au", "2a", 0, 0, 0], ["Au", "4i", 0.2756, 0, 0.8233], ["Ga", "4i", 0.1156, 0, 0.4275]], "relaxed_in": "r²SCAN", "starting_structure": "a calculated one from the Alexandria database"}, "ground_state": {"method": "r²SCAN", "program": "our DFT code", "energy_above_hull_meV_per_atom": 63, "magnetic_order": "none"}, "run_times": {"this_property": ["Our DFT code, r²SCAN single point with Bader charges (7 atoms, 864 k-points): 14 s on 16 vCPUs (AMD EPYC)."]}}